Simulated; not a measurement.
{"formula": "KTlTe", "space_group": "Pnma", "property": "relaxed structure and formation energy", "method": {"name": "r²SCAN+rVV10", "program": "our DFT code"}, "notes": ["A learned potential took the relaxation's first steps, and DFT finished it. No distortion of lower symmetry was looked for, except any that an order of spins or orbitals brings, so the crystal may be unstable against one.", "The values with spin–orbit coupling rest on a further run, with no atom moved. All the others leave it out. In our tests on six compounds, our DFT code and VASP differed by 0.01 eV per atom on average in the coupling's effect on the formation energy.", "The hull is built from a list of measured and predicted phases of these elements, in the same method. Most of those were relaxed by a learned potential and then loosely by DFT, which in a few left the potential's cell as it was.", "Without spin–orbit coupling, which lowers free atoms of Tl, Pb, Bi and Po, the cohesive energy is too high.", "The formation energy is relative to bcc K, hcp Tl and trigonal Te.", "Without spin–orbit coupling, a narrow gap in r²SCAN+rVV10 of a compound of Sb, Te, Hg or Tl can be too wide as well as too narrow.", "With spin–orbit coupling a gap in r²SCAN+rVV10 is usually too narrow, so it needn't be nearer the real one than the gap without."], "values": {"formation_energy_eV_per_atom": -0.779, "energy_above_hull_meV_per_atom": 0, "cohesive_energy_eV_per_atom": 2.71, "band_gap_eV": 1.07, "gap_is_direct": false, "least_direct_gap_eV": 1.09, "density_g_per_cm3": 5.7, "volume_Å3_per_atom": 36.02, "magnetic_order": "none", "formation_energy_with_spin_orbit_eV_per_atom": -0.75, "band_gap_with_spin_orbit_eV": 0.84, "least_direct_gap_with_spin_orbit_eV": 0.84, "dimensions_of_bonding": 3, "is_polar": false, "nearest_neighbours_Å": {"Tl–Te": 3.21, "K–Te": 3.42}, "neighbours": {"K": "5 Te at 3.42 to 3.89 Å and 5 Tl (2 at 3.73, 1 at 3.83 and 2 at 3.84 Å) [distorted KTe₅ trigonal bipyramid]", "Tl": "3 Te (1 at 3.21 and 2 at 3.32 Å) and 5 K (2 at 3.73, 1 at 3.83 and 2 at 3.84 Å)", "Te": "3 Tl (1 at 3.21 and 2 at 3.32 Å) and 5 K at 3.42 to 3.89 Å"}, "shortest_distances_of_other_pairs_Å": {"Tl–Tl": 3.95}, "lowest_mixture_of_other_formulas": [{"formula": "K2Te", "space_group": "Fm-3m", "share_of_atoms": 0.5, "formation_energy_eV_per_atom": -1.205, "structure_is_from": "the Materials Project"}, {"formula": "Tl2Te", "space_group": "C2/c", "share_of_atoms": 0.5, "formation_energy_eV_per_atom": -0.342, "structure_is_from": "the Materials Project"}], "energy_above_that_mixture_meV_per_atom": -6}, "structure": {"cell": {"a": 7.356, "b": 5.494, "c": 10.695}, "sites": [["K", "4c", 0.1783, 0.25, 0.0984], ["Tl", "4c", 0.5005, 0.25, 0.8175], ["Te", "4c", 0.2062, 0.25, 0.4175]], "relaxed_in": "r²SCAN+rVV10", "before_relaxation": {"source": "a guess, made by putting other elements into another crystal's structure, and relaxing or resizing it with learned potentials", "space_group": "Pnma", "cell": {"a": 8.022, "b": 5.346, "c": 10.923}, "sites": [["K", "4c", 0.1522, 0.25, 0.1114], ["Tl", "4c", 0.4883, 0.25, 0.8336], ["Te", "4c", 0.2188, 0.25, 0.4271]]}}, "notes_on_the_results": {"notes": ["Through its 3 Te, Tl shares edges with 2 Tl, and corners with 2 Tl (Tl–Te–Tl 112°). That count leaves out K.", "Another structure of this formula, one from OQMD in space group Pnma too but with its atoms arranged differently, lies 12 meV per atom above the crystal.", "No moments survive from a start with parallel spins.", "The band gap is indirect, from a point near k = (0, 0.27, 0) to Γ. The least direct gap lies at Γ. Here k is in the reciprocal axes of the conventional cell."], "on_the_method": {"known_error": "On compounds with a large volume per atom in our tests, it missed measured formation enthalpies by 0.06 eV per atom and volumes by 1.7% on average. Its competing phases and elements may have used any of our builds. Put on one zero, their energies agreed within 0.13 meV per atom in nine of ten, but about one magnetic run in fifty ended in another state."}}, "run_times": {"relaxation_and_ground_state": ["The learned potential PET-MAD, first guess at the structure, which DFT may not use (12 atoms): 17 s on 4 vCPUs (Intel Xeon).", "Our DFT code, r²SCAN+rVV10 single point, 2 runs (12 atoms): 14 s (18 k-points) and 18 s (24 k-points, spin-polarised) on 4 vCPUs (Intel Xeon).", "Our DFT code, r²SCAN+rVV10 relaxation, 2 runs (12 atoms): 15 s (24 k-points, 9 steps) and 17 s (96 k-points, 2 steps) on 16 vCPUs (Intel Xeon).", "Our DFT code, r²SCAN+rVV10 relaxation (12 atoms, 24 k-points, 5 steps): 24 s on 4 vCPUs (Intel Xeon).", "Our DFT code, r²SCAN+rVV10 single point with band energies (12 atoms, 24 k-points, bands at 58 k-points): 15 s on 16 vCPUs (Intel Xeon).", "Our DFT code, r²SCAN+rVV10 single point with band energies, 2 runs (12 atoms, 24 k-points): 22 s (bands at 7 k-points) and 28 s (bands at 17 k-points) on 4 vCPUs (Intel Xeon).", "Our DFT code, r²SCAN+rVV10+SOC single point with band energies, 2 runs (12 atoms, 18 k-points): 14 s (with a search for the band edges over many further k-points) and 15 s (bands at 13 k-points) on 16 vCPUs (Intel Xeon).", "Together these used 28 vCPU-minutes."]}}